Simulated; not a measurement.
{"material": "amorphous In₀.₇Si₀.₃O₁N₀.₄₃ on Ge", "family": "amorphous insulators on silicon, germanium and other cubic channels", "design": {"channel": "Ge", "host": "In", "guest": "Si", "share": 0.3, "nitrogen": 0.3}, "what": "one periodic stack of amorphous In₀.₇Si₀.₃O₁N₀.₄₃ and Ge(001), with two interfaces", "formula": "In42Ge88N30O70Si18", "method": "A stack is periodic, with two abrupt interfaces on Ge(001), and has no native oxide, interlayer, hydrogen or fixed charge. The insulator has just enough extra anions to take the electrons of the faces' cut bonds. The insulator was melted and quenched between the faces by the learned potential PET-MAD, with every mass set to 25 u, under restraints that keep the channel whole, its back bonds free of anions, the anions apart and the film unpolarised. Then r²SCAN relaxed it for up to about eight steps at one k-point, with the channel's inner planes held, and lined up the two sides by the potentials at their atoms. The insulator's edges are medians over 5 cells of the glass alone, which PET-MAD quenched and r²SCAN relaxed. They are from PBE0 with 1/ε∞ of exact exchange, in one snapshot of PET-MAD's zero-point and 300 K vibrations. The channel's edges are HSE06's at r²SCAN's lattice, with the valence edge raised as spin–orbit coupling raises r²SCAN's. The code is our DFT code, but for the channel's lattice and spin–orbit shift and the glass's ε∞, which are VASP's.", "check_against_measurements": {"summary": "This method failed its check, against internal photoemission from one group on 12 channels and photoemission from seven groups on silicon. Between channels, a change in the insulator's conduction edge over the channel's valence edge was 0.68 eV off (root mean square), where 0.5 was allowed and predicting no change gives 0.70. A change of insulator was 0.69 eV off for electrons, against 0.64, and 0.87 for holes, against 0.92. Without silica, both were about twice as far off as predicting no change. Against internal photoemission, the conduction edges of insulators other than silica lay 0.5 eV too low on silicon, on average, and 0.5 eV too high on germanium. Barriers for holes were 0.7 eV too high on average, and Al₂O₃'s and HfO₂'s on silicon 0.9 to 2.3 eV too high. Nine of the alloy channels weren't compared, SiGe among them. The channel's gap, which the barrier for electrons subtracts, is unchecked, as are the density, the permittivity and the bonds.", "properties": {}}, "caveats": ["The potential feels no long-range field, and it sets where the ions near the interface end up, and so the interface's dipole. Melting eight pairs again in r²SCAN moved their mean barriers by up to 0.7 eV, and the standard errors leave that out.", "A stack has a gap if r²SCAN gives it over 0.3 eV at its one k-point. The others are averaged in, and the mean is unsound if they are the majority.", "By our own rule, a cell is partly crystallised if its cations' strongest Bragg peak is over half a perfect crystal's. Glassy ones have 0.15 to 0.4 of it, and some lie between.", "The hybrid's gaps of these glasses can miss those of real films by about 2 eV either way. Silica's is 9.9 eV against a measured 8.9 (Afanas'ev and Stesmans, 2000)."], "this_stack": {"electron_barrier_ev": -0.247, "hole_barrier_ev": 2.277, "r2scan_gap_at_one_k_point_ev": 0.379}, "mean_of_all_stacks": {"electron_barrier_ev": null, "hole_barrier_ev": null, "percent_with_a_gap": 40.0}, "partly_crystallised": false, "strongest_bragg_peak_of_the_cations": 0.214, "mean_atom_of_the_channel_faces": {"bonds_to_insulator_anions": 2.062, "bonds_to_insulator_cations": 0.125, "bonds_along_the_face": 0.0, "share_with_under_four_bonds": 0.0}, "largest_force_left_ev_angstrom": 0.199, "quench_ps": 14.1, "structure_from_learned_potential": {"lattice_angstrom": [[11.361, 0.0, 0.0], [0.0, 11.361, 0.0], [0.0, 0.0, 32.956]], "sites_fractional": [["Ge", 0.0185, 0.9999, 0.4324], ["Ge", 0.2276, 0.2084, 0.4328], ["Ge", 0.042, 0.5079, 0.4311], ["Ge", 0.2501, 0.7272, 0.4259], ["Ge", 0.5181, 0.0146, 0.4306], ["Ge", 0.7284, 0.2295, 0.4465], ["Ge", 0.5405, 0.5221, 0.458], ["Ge", 0.7221, 0.7386, 0.4261], ["Ge", 0.1321, 0.3601, 0.3877], ["Ge", 0.3758, 0.1205, 0.3882], ["Ge", 0.1278, 0.8688, 0.3872], ["Ge", 0.4004, 0.6087, 0.3896], ["Ge", 0.6254, 0.3795, 0.4003], ["Ge", 0.8663, 0.1209, 0.3949], ["Ge", 0.614, 0.8727, 0.3831], ["Ge", 0.8816, 0.6199, 0.3927], ["Ge", 0.9931, 0.2433, 0.3475], ["Ge", 0.2513, 0.9977, 0.3449], ["Ge", 0.9961, 0.747, 0.3456], ["Ge", 0.2547, 0.4989, 0.3465], ["Ge", 0.5011, 0.2564, 0.349], ["Ge", 0.7499, 0.0007, 0.3462], ["Ge", 0.4922, 0.7455, 0.3427], ["Ge", 0.7503, 0.4973, 0.3495], ["Ge", 0.125, 0.125, 0.3016], ["Ge", 0.375, 0.375, 0.3016], ["Ge", 0.125, 0.625, 0.3016], ["Ge", 0.375, 0.875, 0.3016], ["Ge", 0.625, 0.125, 0.3016], ["Ge", 0.875, 0.375, 0.3016], ["Ge", 0.625, 0.625, 0.3016], ["Ge", 0.875, 0.875, 0.3016], ["Ge", 0.0, 0.0, 0.2585], ["Ge", 0.25, 0.25, 0.2585], ["Ge", 0.0, 0.5, 0.2585], ["Ge", 0.25, 0.75, 0.2585], ["Ge", 0.5, 0.0, 0.2585], ["Ge", 0.75, 0.25, 0.2585], ["Ge", 0.5, 0.5, 0.2585], ["Ge", 0.75, 0.75, 0.2585], ["Ge", 0.125, 0.375, 0.2155], ["Ge", 0.375, 0.125, 0.2155], ["Ge", 0.125, 0.875, 0.2155], ["Ge", 0.375, 0.625, 0.2155], ["Ge", 0.625, 0.375, 0.2155], ["Ge", 0.875, 0.125, 0.2155], ["Ge", 0.625, 0.875, 0.2155], ["Ge", 0.875, 0.625, 0.2155], ["Ge", 0.0, 0.25, 0.1724], ["Ge", 0.25, 0.0, 0.1724], ["Ge", 0.0, 0.75, 0.1724], ["Ge", 0.25, 0.5, 0.1724], ["Ge", 0.5, 0.25, 0.1724], ["Ge", 0.75, 0.0, 0.1724], ["Ge", 0.5, 0.75, 0.1724], ["Ge", 0.75, 0.5, 0.1724], ["Ge", 0.125, 0.125, 0.1293], ["Ge", 0.375, 0.375, 0.1293], ["Ge", 0.125, 0.625, 0.1293], ["Ge", 0.375, 0.875, 0.1293], ["Ge", 0.625, 0.125, 0.1293], ["Ge", 0.875, 0.375, 0.1293], ["Ge", 0.625, 0.625, 0.1293], ["Ge", 0.875, 0.875, 0.1293], ["Ge", 0.004, 0.0017, 0.0854], ["Ge", 0.2483, 0.247, 0.0859], ["Ge", 0.012, 0.4953, 0.0855], ["Ge", 0.2557, 0.7413, 0.0837], ["Ge", 0.5003, 0.0043, 0.0848], ["Ge", 0.7538, 0.2456, 0.0858], ["Ge", 0.5029, 0.5014, 0.0857], ["Ge", 0.7394, 0.7588, 0.0869], ["Ge", 0.1423, 0.3713, 0.0382], ["Ge", 0.3728, 0.1273, 0.0421], ["Ge", 0.1305, 0.8748, 0.0443], ["Ge", 0.3899, 0.6207, 0.037], ["Ge", 0.6286, 0.3732, 0.0459], ["Ge", 0.8843, 0.1298, 0.0404], ["Ge", 0.6189, 0.8808, 0.0387], ["Ge", 0.8752, 0.6308, 0.0531], ["Ge", 0.9869, 0.2771, 0.9941], ["Ge", 0.2718, 0.9751, 0.9999], ["Ge", 0.9779, 0.7633, 0.0087], ["Ge", 0.3066, 0.4637, 0.9912], ["Ge", 0.4941, 0.2659, 0.0018], ["Ge", 0.7742, 0.9877, 0.9991], ["Ge", 0.4791, 0.7767, 0.9908], ["Ge", 0.7642, 0.5023, 0.0107], ["N", 0.8866, 0.7146, 0.7792], ["Si", 0.0233, 0.2283, 0.8947], ["O", 0.4569, 0.9841, 0.5614], ["N", 0.1125, 0.322, 0.7585], ["N", 0.971, 0.1869, 0.5458], ["O", 0.6478, 0.6893, 0.8644], ["Si", 0.504, 0.1693, 0.6671], ["O", 0.3918, 0.5196, 0.4819], ["Si", 0.9054, 0.781, 0.7319], ["O", 0.607, 0.499, 0.5077], ["O", 0.9167, 0.5012, 0.5535], ["In", 0.0163, 0.4877, 0.9452], ["In", 0.7801, 0.5581, 0.787], ["Si", 0.5603, 0.5809, 0.8544], ["N", 0.0331, 0.2997, 0.9419], ["In", 0.492, 0.507, 0.7705], ["In", 0.27, 0.1473, 0.8439], ["In", 0.9579, 0.3398, 0.5829], ["In", 0.0148, 0.3429, 0.8143], ["In", 0.8758, 0.8112, 0.5915], ["N", 0.1067, 0.1029, 0.7174], ["O", 0.9438, 0.2097, 0.6379], ["In", 0.9937, 0.067, 0.5958], ["N", 0.0282, 0.0789, 0.9033], ["N", 0.2779, 0.7464, 0.484], ["O", 0.0511, 0.4115, 0.6773], ["N", 0.1307, 0.2655, 0.8594], ["In", 0.9134, 0.9415, 0.9174], ["O", 0.6042, 0.6745, 0.4585], ["In", 0.2274, 0.4598, 0.7612], ["In", 0.543, 0.1029, 0.7631], ["O", 0.1865, 0.8223, 0.8081], ["Si", 0.4853, 0.3976, 0.9144], ["In", 0.7641, 0.4035, 0.8808], ["N", 0.165, 0.0519, 0.6236], ["O", 0.2224, 0.5288, 0.9524], ["O", 0.3087, 0.7071, 0.8928], ["In", 0.2571, 0.1975, 0.7392], ["O", 0.5483, 0.7728, 0.9424], ["O", 0.8875, 0.4123, 0.9914], ["N", 0.1786, 0.6006, 0.6553], ["N", 0.6468, 0.4792, 0.7343], ["O", 0.2614, 0.075, 0.787], ["O", 0.1726, 0.5557, 0.8124], ["O", 0.3892, 0.357, 0.7849], ["O", 0.2683, 0.0102, 0.89], ["Si", 0.1592, 0.4505, 0.6494], ["O", 0.6455, 0.2551, 0.7677], ["Si", 0.7325, 0.3459, 0.7433], ["O", 0.8321, 0.6313, 0.4906], ["O", 0.5175, 0.3141, 0.6591], ["In", 0.6792, 0.6734, 0.5232], ["O", 0.8423, 0.0425, 0.4945], ["O", 0.0881, 0.5718, 0.8916], ["N", 0.9686, 0.667, 0.6182], ["N", 0.8538, 0.5497, 0.9094], ["In", 0.1645, 0.9421, 0.7589], ["O", 0.0068, 0.9112, 0.5623], ["O", 0.8812, 0.8699, 0.9822], ["O", 0.2399, 0.9949, 0.5286], ["O", 0.1147, 0.4324, 0.6011], ["O", 0.9747, 0.6871, 0.7016], ["O", 0.447, 0.8842, 0.8391], ["Si", 0.5393, 0.9962, 0.8443], ["N", 0.7693, 0.2637, 0.4989], ["N", 0.4845, 0.557, 0.6623], ["N", 0.7722, 0.8355, 0.7171], ["In", 0.0565, 0.6998, 0.8057], ["O", 0.5693, 0.7012, 0.7138], ["Si", 0.8299, 0.1513, 0.526], ["In", 0.9996, 0.2588, 0.7047], ["O", 0.6898, 0.6232, 0.5837], ["Si", 0.0564, 0.694, 0.6604], ["In", 0.7334, 0.9518, 0.6693], ["O", 0.0346, 0.6668, 0.9709], ["O", 0.193, 0.0622, 0.9642], ["N", 0.4299, 0.3758, 0.9643], ["N", 0.1135, 0.1108, 0.4542], ["O", 0.4163, 0.1124, 0.6335], ["O", 0.4379, 0.4421, 0.5927], ["In", 0.2609, 0.2091, 0.6232], ["Si", 0.4312, 0.4232, 0.6412], ["N", 0.3421, 0.8529, 0.9702], ["O", 0.3439, 0.5816, 0.7414], ["N", 0.7694, 0.3654, 0.5983], ["O", 0.5002, 0.2727, 0.5306], ["In", 0.396, 0.8436, 0.5197], ["O", 0.5418, 0.0023, 0.8946], ["O", 0.9985, 0.8894, 0.7365], ["In", 0.327, 0.6823, 0.6865], ["O", 0.6667, 0.9727, 0.8238], ["Si", 0.6126, 0.5732, 0.6929], ["In", 0.2822, 0.9203, 0.6038], ["In", 0.1368, 0.1533, 0.5168], ["N", 0.6047, 0.3062, 0.9003], ["O", 0.4053, 0.8245, 0.6454], ["N", 0.6433, 0.1116, 0.6676], ["In", 0.1249, 0.8418, 0.5197], ["O", 0.7664, 0.8602, 0.456], ["In", 0.0611, 0.9783, 0.675], ["In", 0.3632, 0.7656, 0.7941], ["O", 0.6496, 0.7398, 0.7845], ["O", 0.9954, 0.4675, 0.4806], ["O", 0.9004, 0.9536, 0.6397], ["N", 0.4378, 0.6077, 0.8247], ["N", 0.6443, 0.4704, 0.8308], ["In", 0.5499, 0.7032, 0.6143], ["N", 0.3082, 0.8295, 0.733], ["O", 0.5312, 0.5331, 0.9023], ["O", 0.5716, 0.1453, 0.9821], ["In", 0.3587, 0.3884, 0.5385], ["Si", 0.6434, 0.8014, 0.7401], ["In", 0.2844, 0.5417, 0.8631], ["In", 0.6387, 0.9491, 0.5647], ["In", 0.5288, 0.3066, 0.8297], ["In", 0.409, 0.8619, 0.9039], ["O", 0.4493, 0.9791, 0.4778], ["In", 0.1864, 0.7142, 0.9377], ["O", 0.7818, 0.8437, 0.8959], ["O", 0.7753, 0.0481, 0.9487], ["O", 0.1281, 0.8182, 0.6582], ["N", 0.2899, 0.3741, 0.6557], ["O", 0.0994, 0.8754, 0.9271], ["O", 0.7488, 0.1066, 0.5649], ["N", 0.1733, 0.5904, 0.4461], ["In", 0.4103, 0.9438, 0.6978], ["N", 0.4787, 0.1262, 0.8259], ["N", 0.4281, 0.1318, 0.713], ["Si", 0.9432, 0.5692, 0.5113], ["O", 0.9858, 0.8887, 0.4761], ["Si", 0.264, 0.592, 0.4882], ["O", 0.2876, 0.2439, 0.4823], ["O", 0.264, 0.2342, 0.5593], ["Si", 0.8459, 0.8994, 0.4945], ["O", 0.7284, 0.593, 0.6673], ["O", 0.0407, 0.6707, 0.5251], ["Si", 0.1524, 0.0093, 0.9197], ["In", 0.7151, 0.6878, 0.9249], ["O", 0.242, 0.773, 0.5685], ["In", 0.8199, 0.5425, 0.6158], ["O", 0.5278, 0.7593, 0.5513], ["O", 0.9003, 0.2772, 0.8709], ["O", 0.6123, 0.1228, 0.4523], ["O", 0.9506, 0.7293, 0.8587], ["Si", 0.9534, 0.5931, 0.873], ["In", 0.7625, 0.8104, 0.8317], ["In", 0.7552, 0.2376, 0.6428], ["N", 0.7764, 0.8424, 0.5366], ["O", 0.6875, 0.595, 0.9782], ["O", 0.9319, 0.5085, 0.8329], ["O", 0.8058, 0.2942, 0.7045], ["In", 0.6628, 0.3554, 0.5431], ["O", 0.233, 0.5283, 0.5315], ["O", 0.3831, 0.3809, 0.8789], ["In", 0.4023, 0.1208, 0.5209], ["In", 0.1296, 0.6166, 0.5798], ["In", 0.6302, 0.1365, 0.924], ["O", 0.6744, 0.8532, 0.6192], ["O", 0.8386, 0.3849, 0.7746], ["O", 0.5639, 0.9239, 0.7379]]}, "structure_after_r2scan": {"lattice_angstrom": [[11.361, 0.0, 0.0], [0.0, 11.361, 0.0], [0.0, 0.0, 32.956]], "sites_fractional": [["Ge", 0.0321, 0.9998, 0.4317], ["Ge", 0.24, 0.2019, 0.4321], ["Ge", 0.0512, 0.5061, 0.4276], ["Ge", 0.2613, 0.7231, 0.4236], ["Ge", 0.5201, 0.0053, 0.421], ["Ge", 0.7344, 0.223, 0.4438], ["Ge", 0.5529, 0.5204, 0.4544], ["Ge", 0.7357, 0.7322, 0.4238], ["Ge", 0.1394, 0.3549, 0.3876], ["Ge", 0.3805, 0.1211, 0.3834], ["Ge", 0.1355, 0.8659, 0.3868], ["Ge", 0.4066, 0.603, 0.387], ["Ge", 0.6349, 0.3781, 0.3997], ["Ge", 0.8732, 0.114, 0.3949], ["Ge", 0.6265, 0.8622, 0.3798], ["Ge", 0.8922, 0.6174, 0.3902], ["Ge", 0.9958, 0.243, 0.347], ["Ge", 0.251, 0.9976, 0.343], ["Ge", 1.0, 0.7502, 0.3445], ["Ge", 0.2551, 0.4995, 0.3453], ["Ge", 0.5055, 0.2612, 0.3473], ["Ge", 0.7531, 0.0013, 0.3446], ["Ge", 0.4917, 0.7442, 0.3411], ["Ge", 0.7535, 0.4989, 0.3483], ["Ge", 0.125, 0.125, 0.3016], ["Ge", 0.375, 0.375, 0.3016], ["Ge", 0.125, 0.625, 0.3016], ["Ge", 0.375, 0.875, 0.3016], ["Ge", 0.625, 0.125, 0.3016], ["Ge", 0.875, 0.375, 0.3016], ["Ge", 0.625, 0.625, 0.3016], ["Ge", 0.875, 0.875, 0.3016], ["Ge", 0.0, 0.0, 0.2585], ["Ge", 0.25, 0.25, 0.2585], ["Ge", 0.0, 0.5, 0.2585], ["Ge", 0.25, 0.75, 0.2585], ["Ge", 0.5, 0.0, 0.2585], ["Ge", 0.75, 0.25, 0.2585], ["Ge", 0.5, 0.5, 0.2585], ["Ge", 0.75, 0.75, 0.2585], ["Ge", 0.125, 0.375, 0.2155], ["Ge", 0.375, 0.125, 0.2155], ["Ge", 0.125, 0.875, 0.2155], ["Ge", 0.375, 0.625, 0.2155], ["Ge", 0.625, 0.375, 0.2155], ["Ge", 0.875, 0.125, 0.2155], ["Ge", 0.625, 0.875, 0.2155], ["Ge", 0.875, 0.625, 0.2155], ["Ge", 0.0, 0.25, 0.1724], ["Ge", 0.25, 0.0, 0.1724], ["Ge", 0.0, 0.75, 0.1724], ["Ge", 0.25, 0.5, 0.1724], ["Ge", 0.5, 0.25, 0.1724], ["Ge", 0.75, 0.0, 0.1724], ["Ge", 0.5, 0.75, 0.1724], ["Ge", 0.75, 0.5, 0.1724], ["Ge", 0.125, 0.125, 0.1293], ["Ge", 0.375, 0.375, 0.1293], ["Ge", 0.125, 0.625, 0.1293], ["Ge", 0.375, 0.875, 0.1293], ["Ge", 0.625, 0.125, 0.1293], ["Ge", 0.875, 0.375, 0.1293], ["Ge", 0.625, 0.625, 0.1293], ["Ge", 0.875, 0.875, 0.1293], ["Ge", 0.0008, 0.004, 0.0858], ["Ge", 0.2432, 0.2507, 0.0858], ["Ge", 0.009, 0.4979, 0.0857], ["Ge", 0.2524, 0.7423, 0.0839], ["Ge", 0.4968, 0.007, 0.0849], ["Ge", 0.7506, 0.2477, 0.0863], ["Ge", 0.4982, 0.5037, 0.0854], ["Ge", 0.7363, 0.7611, 0.0876], ["Ge", 0.1337, 0.3737, 0.0368], ["Ge", 0.3634, 0.1269, 0.0426], ["Ge", 0.1246, 0.8747, 0.0445], ["Ge", 0.379, 0.6189, 0.0354], ["Ge", 0.6199, 0.3703, 0.046], ["Ge", 0.8799, 0.132, 0.0404], ["Ge", 0.6102, 0.8789, 0.0387], ["Ge", 0.8675, 0.6295, 0.0534], ["Ge", 0.9784, 0.2815, 0.993], ["Ge", 0.2607, 0.9773, 0.9996], ["Ge", 0.9706, 0.7626, 0.0099], ["Ge", 0.2918, 0.4641, 0.9875], ["Ge", 0.4818, 0.2644, 0.002], ["Ge", 0.7652, 0.9891, 0.0017], ["Ge", 0.4645, 0.7785, 0.9919], ["Ge", 0.7541, 0.5006, 0.012], ["N", 0.904, 0.6593, 0.7645], ["Si", 0.0084, 0.2273, 0.8942], ["O", 0.4995, 0.0129, 0.5421], ["N", 0.11, 0.3095, 0.7567], ["N", 0.9864, 0.1825, 0.5423], ["O", 0.6265, 0.6907, 0.8675], ["Si", 0.5016, 0.1501, 0.6686], ["O", 0.4059, 0.5166, 0.4762], ["Si", 0.9049, 0.7541, 0.7254], ["O", 0.6222, 0.5029, 0.5036], ["O", 0.8969, 0.48, 0.5455], ["In", 0.9964, 0.4923, 0.943], ["In", 0.7752, 0.5477, 0.7868], ["Si", 0.5497, 0.5774, 0.8545], ["N", 0.0214, 0.3043, 0.9401], ["In", 0.4886, 0.505, 0.769], ["In", 0.2562, 0.1429, 0.8433], ["In", 0.9573, 0.3307, 0.5823], ["In", 0.0088, 0.3437, 0.8129], ["In", 0.8861, 0.8009, 0.5884], ["N", 0.0983, 0.088, 0.7171], ["O", 0.9334, 0.1983, 0.6379], ["In", 0.9751, 0.0638, 0.5941], ["N", 0.014, 0.0784, 0.9037], ["N", 0.2923, 0.7404, 0.482], ["O", 0.0392, 0.3967, 0.6722], ["N", 0.1143, 0.2584, 0.8578], ["In", 0.9, 0.9442, 0.9218], ["O", 0.6102, 0.6741, 0.4533], ["In", 0.2275, 0.4441, 0.7627], ["In", 0.5415, 0.0875, 0.7649], ["O", 0.1737, 0.797, 0.8054], ["Si", 0.4719, 0.3902, 0.9137], ["In", 0.7522, 0.3999, 0.8807], ["N", 0.1468, 0.0473, 0.6227], ["O", 0.2103, 0.5239, 0.9464], ["O", 0.2968, 0.7046, 0.8914], ["In", 0.2518, 0.1782, 0.7384], ["O", 0.5317, 0.7679, 0.9431], ["O", 0.8763, 0.4148, 0.9897], ["N", 0.1778, 0.5851, 0.6542], ["N", 0.6512, 0.4651, 0.7358], ["O", 0.2441, 0.0609, 0.7879], ["O", 0.1577, 0.5248, 0.8156], ["O", 0.3891, 0.3532, 0.7832], ["O", 0.2537, 0.0077, 0.8898], ["Si", 0.1554, 0.4353, 0.6483], ["O", 0.6422, 0.2407, 0.7694], ["Si", 0.7318, 0.3307, 0.7457], ["O", 0.831, 0.6285, 0.485], ["O", 0.5108, 0.2921, 0.6571], ["In", 0.6812, 0.6764, 0.5203], ["O", 0.8532, 0.0376, 0.491], ["O", 0.0583, 0.6004, 0.8908], ["N", 0.9719, 0.6466, 0.6101], ["N", 0.8312, 0.5539, 0.9087], ["In", 0.1558, 0.9256, 0.7582], ["O", 0.0285, 0.8965, 0.5634], ["O", 0.8727, 0.871, 0.9844], ["O", 0.2416, 0.9624, 0.5308], ["O", 0.1156, 0.4196, 0.5987], ["O", 0.9595, 0.6791, 0.6876], ["O", 0.4319, 0.8809, 0.8392], ["Si", 0.5168, 0.9973, 0.8453], ["N", 0.7699, 0.2519, 0.4973], ["N", 0.4721, 0.5259, 0.6726], ["N", 0.7707, 0.8178, 0.7149], ["In", 0.0457, 0.6727, 0.802], ["O", 0.5684, 0.6798, 0.7214], ["Si", 0.8468, 0.1466, 0.5229], ["In", 0.997, 0.2485, 0.7043], ["O", 0.6831, 0.6142, 0.5805], ["Si", 0.0574, 0.6783, 0.6526], ["In", 0.7329, 0.9383, 0.6684], ["O", 0.025, 0.6651, 0.9717], ["O", 0.1796, 0.0623, 0.9639], ["N", 0.4161, 0.3715, 0.9631], ["N", 0.1299, 0.1041, 0.4559], ["O", 0.4122, 0.0824, 0.6374], ["O", 0.4281, 0.4422, 0.5976], ["In", 0.2634, 0.187, 0.6233], ["Si", 0.4231, 0.4065, 0.6452], ["N", 0.3328, 0.8575, 0.97], ["O", 0.3298, 0.5808, 0.7453], ["N", 0.7722, 0.3605, 0.5994], ["O", 0.5181, 0.2919, 0.5294], ["In", 0.4027, 0.8642, 0.5157], ["O", 0.5258, 0.0012, 0.8952], ["O", 0.9993, 0.8628, 0.7311], ["In", 0.329, 0.6625, 0.6864], ["O", 0.6459, 0.9783, 0.824], ["Si", 0.6054, 0.5571, 0.6949], ["In", 0.2053, 0.8951, 0.5959], ["In", 0.1651, 0.1355, 0.519], ["N", 0.5917, 0.3011, 0.8988], ["O", 0.4249, 0.7911, 0.6486], ["N", 0.6428, 0.0984, 0.6673], ["In", 0.1301, 0.8132, 0.5132], ["O", 0.7721, 0.8591, 0.4529], ["In", 0.0532, 0.9646, 0.6743], ["In", 0.3536, 0.758, 0.7922], ["O", 0.6711, 0.7381, 0.787], ["O", 0.9904, 0.458, 0.4742], ["O", 0.8984, 0.939, 0.6374], ["N", 0.431, 0.604, 0.8233], ["N", 0.6362, 0.4695, 0.8309], ["In", 0.5558, 0.711, 0.6116], ["N", 0.3021, 0.8225, 0.7306], ["O", 0.5155, 0.5262, 0.9014], ["O", 0.557, 0.1443, 0.9811], ["In", 0.363, 0.3769, 0.5432], ["Si", 0.6474, 0.7892, 0.7415], ["In", 0.2816, 0.5383, 0.8627], ["In", 0.6557, 0.9477, 0.5609], ["In", 0.5189, 0.3017, 0.8297], ["In", 0.3952, 0.8589, 0.9051], ["O", 0.4325, 0.9762, 0.4644], ["In", 0.1667, 0.711, 0.9338], ["O", 0.7675, 0.8428, 0.9016], ["O", 0.7641, 0.05, 0.9511], ["O", 0.1224, 0.8072, 0.6497], ["N", 0.2811, 0.3522, 0.6568], ["O", 0.0847, 0.8749, 0.9266], ["O", 0.7793, 0.0948, 0.5642], ["N", 0.1818, 0.588, 0.4441], ["In", 0.4115, 0.9282, 0.6945], ["N", 0.4586, 0.1247, 0.8254], ["N", 0.4276, 0.1157, 0.7148], ["Si", 0.9354, 0.5551, 0.5057], ["O", 0.9945, 0.8812, 0.4733], ["Si", 0.2794, 0.5841, 0.4846], ["O", 0.3136, 0.2327, 0.4801], ["O", 0.266, 0.2292, 0.5614], ["Si", 0.8549, 0.8944, 0.4909], ["O", 0.7068, 0.5927, 0.6637], ["O", 0.0367, 0.65, 0.5209], ["Si", 0.1386, 0.009, 0.9197], ["In", 0.6954, 0.6846, 0.9282], ["O", 0.2356, 0.7415, 0.5663], ["In", 0.8134, 0.5382, 0.616], ["O", 0.5344, 0.7737, 0.548], ["O", 0.8845, 0.2731, 0.8712], ["O", 0.604, 0.1221, 0.4491], ["O", 0.9079, 0.7298, 0.8486], ["Si", 0.9242, 0.6034, 0.8717], ["In", 0.7341, 0.8185, 0.8397], ["In", 0.7492, 0.2328, 0.6442], ["N", 0.7914, 0.8367, 0.5335], ["O", 0.6699, 0.5864, 0.9794], ["O", 0.9174, 0.5056, 0.8346], ["O", 0.803, 0.281, 0.706], ["In", 0.6852, 0.3684, 0.5407], ["O", 0.2438, 0.5134, 0.5264], ["O", 0.3713, 0.3735, 0.8775], ["In", 0.4734, 0.1414, 0.4991], ["In", 0.1306, 0.5915, 0.5735], ["In", 0.6194, 0.1334, 0.9244], ["O", 0.6844, 0.8505, 0.6148], ["O", 0.8372, 0.3673, 0.7774], ["O", 0.5633, 0.9079, 0.7387]]}, "definitions": "The barrier for holes is the channel's valence edge less the insulator's, and that for electrons is the insulator's conduction edge less the channel's. By our own rule, the glass's valence edge passes over one filled level for every 20 anions, which in oxides usually puts it 0.2 to 0.7 eV under the highest, and with nitrogen can put it further. Its conduction edge passes over up to as many empty levels that are spread over fewer than ten atoms.", "notes_on_the_results": {"why_null": "Most of this design's stacks have no gap, so charge can cross their interfaces and pin the line-up. The mean barriers are left null, as are those of each stack with no gap."}, "run_times": ["r²SCAN and HSE06 on the channel's crystal in our DFT code (8 atoms): 44 s on 16 vCPUs (Intel Xeon).", "melt, quench and vibrations of the glass with PET-MAD, 6 runs (122 atoms): 1,439 to 3,955 s each on 4 vCPUs (AMD EPYC, Intel Xeon).", "r²SCAN relaxation of the glass in our DFT code, 6 runs (122 atoms): 338 to 1,231 s each on 16 vCPUs (Intel Xeon).", "levels of the glass in our DFT code, once with HSE06 and twice with dielectric-dependent PBE0, 5 runs (122 atoms): 363 to 895 s each on 16 vCPUs (AMD EPYC, Intel Xeon).", "melt and quench of the insulator on the channel with PET-MAD, 10 runs (248 atoms): 619 to 1,505 s each on 16 vCPUs (AMD EPYC, Intel Xeon).", "r²SCAN relaxation of the stack in our DFT code, 10 runs (248 atoms): 288 to 809 s each on 16 vCPUs (AMD EPYC, Intel Xeon)."]}